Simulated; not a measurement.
{"formula": "Rb3K2TlCl6", "space_group": "C2/m", "property": "refractive index and optical absorption", "method": {"name": "r²SCAN+rVV10 by independent particles, moved to HSE06's gap, without excitons, local fields, phonons or spin–orbit coupling", "program": "dft", "known_error": "In our tests on 54 crystals with direct gaps over 1.2 eV, it missed the refractive index measured below the gap by 3% on average, while Abbe numbers were about a quarter too high, and absorption near the edge was often only half the measured."}, "notes": ["If p, d or f levels of Tl form a band edge, spin–orbit coupling mixes them, which can shrink the spread between polarisations.", "The onsets share the error of HSE06's gap. In our tests on ten halides of Tl or Pb, HSE06 without spin–orbit coupling missed the measured gap by 0.3 eV on average, either way.", "In our tests on five halides of Tl or Pb, HSE06's gap with the coupling was 0.4 to 1.0 eV narrower than the measured one.", "Coordinates of k are in the reciprocal axes of the conventional cell.", "The remaining notes are on the crystal's structure and ground state.", "Without spin–orbit coupling, the gap in r²SCAN+rVV10 of a halide of Tl or Pb is typically about 10% too narrow.", "With spin–orbit coupling a gap in r²SCAN+rVV10 is usually too narrow, so it needn't be nearer the real one than the gap without."], "caution": "Some of these results are doubtful; see the notes after them.", "values": {"refractive_index_at_long_wavelengths": 1.64, "electronic_permittivity": 2.68, "refractive_index_at_589_nm": 1.66, "birefringence_at_long_wavelengths": 0.004, "birefringence_at_589_nm": 0.004, "abbe_number": 35, "onset_of_direct_absorption_at_1_per_μm_eV": 5.21, "onset_above_band_gap_eV": 0.03, "onset_of_direct_absorption_at_10_per_μm_eV": 5.64, "direct_absorption_at_589_nm_per_μm": 0, "efficiency_of_an_ideal_solar_cell_0.5_μm_thick_by_direct_absorption_percent": 0.0}, "structure": {"cell": {"a": 19.737, "b": 4.531, "c": 9.079, "beta": 103.04}, "sites": [["Rb", "2a", 0, 0, 0], ["Rb", "4i", 0.3352, 0, 0.6655], ["K", "4i", 0.3324, 0, 0.1649], ["Tl", "2c", 0, 0, 0.5], ["Cl", "4i", 0.1664, 0, 0.594], ["Cl", "4i", 0.1693, 0, 0.0773], ["Cl", "4i", 0.4955, 0, 0.2505]], "relaxed_in": "r²SCAN+rVV10", "starting_structure": "a calculated one from the Alexandria database"}, "ground_state": {"method": "r²SCAN+rVV10", "program": "dft", "energy_above_hull_meV_per_atom": 11, "magnetic_order": "none"}, "notes_on_the_results": {"notes": ["Every transition is moved up by 0.63 eV, which makes the least direct gap 5.20 eV, as in HSE06. The band gap in HSE06 is 5.18 eV, and without phonons nothing is absorbed between the two.", "The transition across r²SCAN+rVV10's least direct gap, at the zone-boundary point k = (1, 0, −0.5), is allowed: its Kane energy 2|p|²/m is 1.32 eV, as a mean over polarisations.", "Some polarisation reaches 1 per μm at 5.20 eV, and at 5.59 eV all of them do, a spread of 0.39 eV. The first polarisation lies at 14° from c and the last along b, 90° apart.", "Up to 12 eV, the mean ε₂, smoothed by 0.1 eV, has peaks of 1.6 at 6.0 eV, 3.0 at 7.1 eV and 2.7 at 9.2 eV.", "Spin–orbit coupling, which is left out, narrows the least direct gap by 0.28 eV, and may move the onsets by as much."]}, "run_times": {"this_property": ["HSE06 single point with band energies (12 atoms, 15 k-points, bands at 7 k-points): 20 s on 16 vCPUs (AMD EPYC).", "r²SCAN+rVV10 single point with independent-particle optics (12 atoms, 36 k-points, 119 bands, k·p interpolation between the k-points): 91 s on 4 vCPUs (Intel Xeon).", "r²SCAN+rVV10 single point with independent-particle optics (12 atoms, 36 k-points, 1 k-point for the optics, 37 empty bands): 68 s on 4 vCPUs (Intel Xeon).", "Together these used 16 vCPU-minutes."]}}